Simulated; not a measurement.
{"series": "Capture at the (0/-1) level of In_Ga in wurtzite GaN, alone and with a neighbouring defect", "what_changes": "the neighbour", "about": "These values are gathered from the members' own records, and the series may have further members that aren't given here. A pair of members is compared in the methods that have both. The methods disagree on it if two put it in opposite orders, each by more than any stated margin, and it's otherwise too close to tell if one is within that margin. Signs are counted likewise. A percentage is null where the mean size is within the margin. Agreement between methods doesn't show that they're right.", "quantities": [{"quantity": "the level above the valence band, in eV", "methods_and_checks": ["DFT, in supercells of 120 to 224 sites, with the screened hybrid HSE06, r²SCAN with 1/ε∞ of exact exchange (DD-r²SCAN), the middle-range hybrid HISS and plain r²SCAN. Each has its own band edges and its own curves, along the line between the two charges' minima. A small v is a vacancy. HSE06's levels passed their lab check, missing 55 measured ones, mostly in Si, Ge and GaN, by 0.13 eV on average (10% of the gap), while HISS's and r²SCAN's failed it. HSE06's differences within a host missed by 0.14 eV, nearly their own mean size, its only three in oxides were about 0.4 eV too shallow, and no gate oxide or silicon nitride was checked."], "members": [{"member": "In_Ga–v_Ga", "note": "Its own record has further notes.", "HSE06": 1.36, "DD-r²SCAN": 1.65, "HISS": 1.79, "r²SCAN": 0.9}, {"member": "In_Ga–Li_Ga", "note": "Its own record has further notes.", "DD-r²SCAN": 0.88, "HISS": 1.0, "r²SCAN": 0.27}, {"member": "Be_Ga–In_Ga", "note": "It's outside the gap in r²SCAN.", "HISS": 0.93, "r²SCAN": -0.04}, {"member": "In_Ga–N_i", "HSE06": 2.53, "DD-r²SCAN": 2.8, "HISS": 2.94, "r²SCAN": 1.99}, {"member": "In_Ga–F_i", "note": "0 is never the stable charge. Its own record has further notes.", "DD-r²SCAN": 0.88, "HISS": 1.09, "r²SCAN": 0.06}, {"member": "In_Ga–Mg_Ga", "DD-r²SCAN": 0.37}, {"member": "Ca_Ga–In_Ga", "note": "Its own record has further notes.", "HSE06": 0.52, "HISS": 0.88, "r²SCAN": 0.18}, {"member": "In_Ga–Mn_Ga", "HSE06": 1.74, "DD-r²SCAN": 1.88, "HISS": 1.81, "r²SCAN": 1.54}, {"member": "Fe_Ga–In_Ga", "note": "Its own record has further notes. It's outside the gap in r²SCAN.", "HSE06": 2.74, "DD-r²SCAN": 3.09, "HISS": 2.79, "r²SCAN": 2.5}, {"member": "In_Ga–Zn_Ga", "HSE06": 0.39, "DD-r²SCAN": 0.63, "HISS": 0.69}, {"member": "In_Ga–Ga_i", "note": "0 is never the stable charge. Its own record has further notes. It's outside the gap in r²SCAN.", "HSE06": 2.92, "DD-r²SCAN": 3.17, "HISS": 3.3, "r²SCAN": 2.39}, {"member": "Cd_Ga–In_Ga", "note": "Its own record has further notes.", "HSE06": 0.52, "DD-r²SCAN": 0.77, "HISS": 0.79, "r²SCAN": 0.27}]}, {"quantity": "the mean of the two charges' relaxation energies, in eV", "methods_and_checks": ["DFT, in supercells of 120 to 224 sites, with the screened hybrid HSE06, r²SCAN with 1/ε∞ of exact exchange (DD-r²SCAN), the middle-range hybrid HISS and plain r²SCAN. Each has its own band edges and its own curves, along the line between the two charges' minima. A small v is a vacancy. These missed their lab check: 20 in HSE06, mostly in GaN, were too large by 0.17 eV on average (53% of their mean), as an offset and not a factor, though changes within a host were good to 28%."], "members": [{"member": "In_Ga–v_Ga", "note": "Its own record has further notes.", "HSE06": 0.52, "DD-r²SCAN": 0.59, "HISS": 0.72, "r²SCAN": 0.4}, {"member": "In_Ga–Li_Ga", "note": "Its own record has further notes. HSE06's, DD-r²SCAN's and r²SCAN's rest on an extended curve.", "HSE06": 0.57, "DD-r²SCAN": 0.66, "HISS": 0.82, "r²SCAN": 0.24}, {"member": "Be_Ga–In_Ga", "note": "HSE06's, DD-r²SCAN's, HISS's and r²SCAN's rest on an extended curve.", "HSE06": 1.03, "DD-r²SCAN": 1.13, "HISS": 1.25}, {"member": "In_Ga–N_i", "DD-r²SCAN": 0.73, "HISS": 0.77, "r²SCAN": 0.66}, {"member": "In_Ga–F_i", "note": "0 is never the stable charge. Its own record has further notes. HSE06's, DD-r²SCAN's, HISS's and r²SCAN's rest on an extended curve.", "HSE06": 1.64, "DD-r²SCAN": 1.72}, {"member": "In_Ga–Mg_Ga", "note": "HSE06's, DD-r²SCAN's and HISS's rest on an extended curve.", "HISS": 0.74}, {"member": "Ca_Ga–In_Ga", "note": "Its own record has further notes. HSE06's, DD-r²SCAN's and r²SCAN's rest on an extended curve.", "DD-r²SCAN": 0.62, "HISS": 0.72}, {"member": "In_Ga–Mn_Ga", "HSE06": 0.69, "DD-r²SCAN": 0.69, "HISS": 0.77}, {"member": "Fe_Ga–In_Ga", "note": "Its own record has further notes.", "HSE06": 0.54, "DD-r²SCAN": 0.55, "HISS": 0.62, "r²SCAN": 0.45}, {"member": "In_Ga–Zn_Ga", "note": "HSE06's and DD-r²SCAN's rest on an extended curve.", "HSE06": 0.37, "DD-r²SCAN": 0.47, "HISS": 0.73, "r²SCAN": 0.18}, {"member": "In_Ga–Ga_i", "note": "0 is never the stable charge. Its own record has further notes.", "HSE06": 0.62, "DD-r²SCAN": 0.63, "HISS": 0.67}, {"member": "Cd_Ga–In_Ga", "note": "Its own record has further notes.", "HSE06": 0.37, "DD-r²SCAN": 0.43, "HISS": 0.57}]}, {"quantity": "the classical barrier to capturing an electron, in eV, where the level is in the gap and the curves give one under 2.5", "methods_and_checks": ["DFT, in supercells of 120 to 224 sites, with the screened hybrid HSE06, r²SCAN with 1/ε∞ of exact exchange (DD-r²SCAN), the middle-range hybrid HISS and plain r²SCAN. Each has its own band edges and its own curves, along the line between the two charges' minima. A small v is a vacancy. These missed their lab check: half of 16 in HSE06 were 0.12 to 2.3 eV where the measured activation energy is under 0.09, so a high one doesn't show that the real capture is slow."], "members": [{"member": "In_Ga–v_Ga", "note": "Its own record has further notes. HSE06's is 0.7 to 1.4, by where the extension begins. DD-r²SCAN's, HISS's and r²SCAN's rest on an extended curve. In HSE06 the range of the electron's barrier includes an extension from a point at which two orbitals seem to mix, which tends to be too high."}, {"member": "In_Ga–Li_Ga", "note": "Its own record has further notes. HSE06's is 1.3 to 2.1, by where the extension begins. DD-r²SCAN's and HISS's rest on an extended curve. In HSE06 the range of the electron's barrier includes an extension from a point at which two orbitals seem to mix, which tends to be too high."}, {"member": "Be_Ga–In_Ga"}, {"member": "In_Ga–N_i", "HSE06": 0.0, "DD-r²SCAN": 0.01, "HISS": 0.04, "r²SCAN": 0.03}, {"member": "In_Ga–F_i", "note": "0 is never the stable charge. Its own record has further notes.", "r²SCAN": 0.03}, {"member": "In_Ga–Mg_Ga"}, {"member": "Ca_Ga–In_Ga", "note": "Its own record has further notes."}, {"member": "In_Ga–Mn_Ga", "r²SCAN": 0.02}, {"member": "Fe_Ga–In_Ga", "note": "Its own record has further notes.", "HSE06": 0.0, "DD-r²SCAN": 0.0}, {"member": "In_Ga–Zn_Ga"}, {"member": "In_Ga–Ga_i", "note": "0 is never the stable charge. Its own record has further notes.", "HSE06": 0.04, "DD-r²SCAN": 0.01, "HISS": 0.0}, {"member": "Cd_Ga–In_Ga", "note": "Its own record has further notes. r²SCAN's rests on an extended curve."}]}, {"quantity": "the classical barrier to capturing a hole, in eV, where the level is in the gap and the curves give one under 2.5", "methods_and_checks": ["DFT, in supercells of 120 to 224 sites, with the screened hybrid HSE06, r²SCAN with 1/ε∞ of exact exchange (DD-r²SCAN), the middle-range hybrid HISS and plain r²SCAN. Each has its own band edges and its own curves, along the line between the two charges' minima. A small v is a vacancy. These missed their lab check: half of 16 in HSE06 were 0.12 to 2.3 eV where the measured activation energy is under 0.09, so a high one doesn't show that the real capture is slow."], "members": [{"member": "In_Ga–v_Ga", "note": "Its own record has further notes. HSE06's and HISS's rest on an extended curve."}, {"member": "In_Ga–Li_Ga", "note": "Its own record has further notes. HSE06's, DD-r²SCAN's, HISS's and r²SCAN's rest on an extended curve.", "HSE06": 0.01, "DD-r²SCAN": 0.06, "HISS": 0.03, "r²SCAN": 0.01}, {"member": "Be_Ga–In_Ga", "note": "HSE06's, DD-r²SCAN's and HISS's rest on an extended curve.", "HSE06": 0.08, "DD-r²SCAN": 0.03, "HISS": 0.04}, {"member": "In_Ga–N_i"}, {"member": "In_Ga–F_i", "note": "0 is never the stable charge. Its own record has further notes. HSE06's, DD-r²SCAN's, HISS's and r²SCAN's rest on an extended curve.", "DD-r²SCAN": 0.08}, {"member": "In_Ga–Mg_Ga", "note": "HSE06's, DD-r²SCAN's and HISS's rest on an extended curve.", "HSE06": 0.04, "DD-r²SCAN": 0.0, "HISS": 0.02}, {"member": "Ca_Ga–In_Ga", "note": "Its own record has further notes. HSE06's, DD-r²SCAN's, HISS's and r²SCAN's rest on an extended curve.", "HSE06": 0.0, "DD-r²SCAN": 0.03, "HISS": 0.01, "r²SCAN": 0.0}, {"member": "In_Ga–Mn_Ga", "note": "HSE06's, DD-r²SCAN's, HISS's and r²SCAN's rest on an extended curve."}, {"member": "Fe_Ga–In_Ga", "note": "Its own record has further notes."}, {"member": "In_Ga–Zn_Ga", "note": "HSE06's, DD-r²SCAN's, HISS's and r²SCAN's rest on an extended curve.", "HSE06": 0.01, "DD-r²SCAN": 0.08, "HISS": 0.0, "r²SCAN": 0.0}, {"member": "In_Ga–Ga_i", "note": "0 is never the stable charge. Its own record has further notes. HSE06's is over 2.5."}, {"member": "Cd_Ga–In_Ga", "note": "Its own record has further notes. HSE06's, DD-r²SCAN's, HISS's and r²SCAN's rest on an extended curve.", "HSE06": 0.05, "HISS": 0.04, "r²SCAN": 0.01}]}]}